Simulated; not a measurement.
{"formula": "RhMoO4", "space_group": "I4_1md", "property": "band gap", "method": {"name": "HSE06, without phonons or spin–orbit coupling", "program": "dft", "known_error": "In our one test on a magnet of a 4d or 5d metal HSE06's gap was about 2 eV wider than the measured one, and in 44 magnetic insulators of 3d metals it missed by 0.7 eV on average."}, "notes": ["Whether the gap is direct is judged in the zone of the magnetic cell, which is twice as large as the crystal's primitive cell and folds its bands.", "An atomic sphere holds only a third to three quarters of a 4d or 5d ion's spin.", "The remaining notes are on the crystal's structure and ground state.", "The gap in r²SCAN+U may be too narrow, but a U on Mo or W can also open a gap in a crystal that is really a metal.", "r²SCAN+U can choose the wrong magnetic order, or give one to a crystal that really has none.", "A U can give moments to a compound with one d electron that really has none, as it does the metal SrVO₃, and VO₂, whose ions really pair."], "caution": "Some of these results are doubtful; see the notes after them.", "values": {"band_gap_eV": 1.35, "gap_type": "indirect", "least_direct_gap_eV": 1.6, "sizes_of_the_largest_moments_within_atomic_spheres_μB": {"Mo": 0.58}}, "structure": {"cell": {"a": 6.477, "c": 6.234}, "sites": [["Rh", "4a", 0, 0, 0], ["Mo", "4a", 0, 0, 0.4927], ["O", "8b", 0, 0.1921, 0.2537], ["O", "8b", 0, 0.1999, 0.7506]], "relaxed_in": "r²SCAN+U (U = 2.7 eV on Mo)", "starting_structure": "a calculated one from the Alexandria database"}, "ground_state": {"method": "r²SCAN+U", "program": "dft", "energy_above_hull_meV_per_atom": 0, "band_gap_eV": 0.39, "magnetic_order": "antiferromagnetic"}, "notes_on_the_results": {"notes": ["HSE06 can hold up moments and open a false gap in a compound of a 4d or 5d metal that is really a metal, as many ruthenates and molybdates are."]}, "run_times": {"this_property": ["HSE06 single point with band energies (24 atoms, 30 k-points, bands at 7 k-points, spin-polarised): 57 s on 16 vCPUs (AMD EPYC)."]}}